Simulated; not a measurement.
{"formula": "Ba2PdAu6Si", "space_group": "R-3m", "property": "relaxed structure and formation energy", "method": {"name": "r²SCAN", "program": "dft", "known_error": "On alloys and other crystals with few anions or none in our tests, it missed measured formation enthalpies by 0.05 eV per atom and volumes by 1.5% on average. Its competing phases and elements may have used any of our builds. Put on one zero, their energies agreed within 0.13 meV per atom in nine of ten, but about one magnetic run in fifty ended in another state."}, "notes": ["A learned potential took the relaxation's first steps, and DFT finished it. No distortion of lower symmetry was looked for, except any that an order of spins or orbitals brings, so the crystal may be unstable against one.", "The values with spin–orbit coupling rest on a further run, with no atom moved. All the others leave it out.", "The hull is built from a list of measured and predicted phases of these elements, in the same method. Most of those were relaxed by a learned potential and then loosely by DFT, which in a few left the potential's cell as it was.", "In our tests the cohesive energies of 22 transition metals missed by 0.4 eV per atom on average, and a compound carries its elements' errors in proportion.", "The states at the Fermi level are averaged over about 0.1 eV.", "The formation energy is relative to bcc Ba, fcc Pd (ferromagnetic in r²SCAN, unlike the real metal; the moments lower that metal by about 10 meV per Pd atom), fcc Au and diamond Si.", "Our list of phases has no other structure of this formula, so none was compared."], "structure": {"cell": {"a": 6.667, "c": 18.788}, "sites": [["Ba", "6c", 0, 0, 0.2823], ["Pd", "3a", 0, 0, 0], ["Au", "18h", 0.1444, 0.8556, 0.1102], ["Si", "3b", 0, 0, 0.5]], "relaxed_in": "r²SCAN", "before_relaxation": {"source": "a calculated one from the Alexandria database", "space_group": "R-3m", "cell": {"a": 6.694, "c": 19.196}, "sites": [["Ba", "6c", 0, 0, 0.2819], ["Pd", "3a", 0, 0, 0], ["Au", "18h", 0.1451, 0.8549, 0.1096], ["Si", "3b", 0, 0, 0.5]]}}, "values": {"formation_energy_eV_per_atom": -0.575, "energy_above_hull_meV_per_atom": 70, "cohesive_energy_eV_per_atom": 3.91, "band_gap_eV": 0.0, "states_at_fermi_level_per_eV_per_atom": 0.38, "unenhanced_sommerfeld_coefficient_mJ_per_K2_per_mol_of_atoms": 0.9, "density_g_per_cm3": 10.96, "volume_Å3_per_atom": 24.11, "magnetic_order": "none", "formation_energy_with_spin_orbit_eV_per_atom": -0.575, "band_gap_with_spin_orbit_eV": 0.0, "states_at_fermi_level_with_spin_orbit_per_eV_per_atom": 0.37, "dimensions_of_bonding": 3, "is_polar": false, "nearest_neighbours_Å": {"Au–Si": 2.43, "Pd–Au": 2.66, "Ba–Au": 3.52}, "neighbours": {"Ba": "12 Au (6 at 3.52, 3 at 3.64 and 3 at 3.73 Å), 3 Pd at 3.97 Å, 1 Si at 4.09 Å and 3 Ba at 4.30 Å [3 more Si at 4.42 Å]", "Pd": "6 Au at 2.66 Å and 6 Ba at 3.97 Å [icosahedron]", "Au": "1 Si at 2.43 Å, 1 Pd at 2.66 Å, 4 Au (2 at 2.89 and 2 at 3.04 Å) and 4 Ba (2 at 3.52, 1 at 3.64 and 1 at 3.73 Å)", "Si": "6 Au at 2.43 Å [octahedron, angles 78 to 102°]"}, "lowest_mixture_of_other_formulas": [{"formula": "BaAu2", "space_group": "P6/mmm", "share_of_atoms": 0.3, "formation_energy_eV_per_atom": -0.816, "structure_is_from": "the Materials Project"}, {"formula": "BaAu5", "space_group": "P6/mmm", "share_of_atoms": 0.3, "formation_energy_eV_per_atom": -0.486, "structure_is_from": "the Materials Project"}, {"formula": "BaAu3Si", "space_group": "P4/nmm", "share_of_atoms": 0.25, "formation_energy_eV_per_atom": -0.612, "structure_is_from": "OQMD"}, {"formula": "Pd2Si", "space_group": "P-62m", "share_of_atoms": 0.15, "formation_energy_eV_per_atom": -0.683, "structure_is_from": "the Materials Project"}], "energy_above_that_mixture_meV_per_atom": 70}, "notes_on_the_results": {"notes": ["No lower state came from starting with parallel spins."]}, "run_times": {"relaxation_and_ground_state": ["The learned potential PET-MAD, first guess at the structure, which DFT may not use (10 atoms): 19 s on 4 vCPUs (AMD EPYC).", "r²SCAN single point, 5 runs (10 atoms): from 15 s (162 k-points, light settings) to 31 s (162 k-points, spin-polarised, light settings) on 4 vCPUs (Intel Xeon), summing to 1.9 min.", "r²SCAN relaxation (10 atoms, 196 k-points, 4 steps): 16 s on 16 vCPUs (Intel Xeon).", "r²SCAN single point with band energies (10 atoms, 6×6×6 k-mesh, bands at 111 k-points): 13 s on 16 vCPUs (AMD EPYC).", "r²SCAN single point with density of states (10 atoms, 108 k-points, 864-point k-mesh for the density of states): 8 s on 16 vCPUs (Intel Xeon).", "r²SCAN+SOC single point with density of states (10 atoms, 108 k-points, 864-point k-mesh for the density of states): 34 s on 16 vCPUs (Intel Xeon).", "Together these used 28 vCPU-minutes."]}}